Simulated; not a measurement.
{"material": "amorphous Sr₀.₈Ga₀.₂O₁.₁ on 4H-SiC", "family": "amorphous insulators on GaN and silicon carbide", "design": {"channel": "4H-SiC", "host": "Sr", "guest": "Ga", "share": 0.2, "nitrogen": 0}, "what": "one periodic stack of amorphous Sr₀.₈Ga₀.₂O₁.₁ and 4H-SiC(0001), with two interfaces", "formula": "Ga10Sr40C120H24O67Si120", "method": "Quenched from the melt with the learned potential PET-MAD, and partly relaxed in r²SCAN with the channel's inner planes held. The barriers use this stack's line-up, HSE06 edges for the channel, and dielectric-dependent PBE0 edges for the vibrating glass. The channel is two mirrored halves, whose backs are capped with hydrogen and face each other across a gap.", "check_against_measurements": {"summary": "Barriers for holes were compared with 18 photoemission values from three groups, mostly of simple oxides on GaN. A change of insulator within one group's values was 0.63 eV off, against 1.03 eV for predicting no change, but among the metal oxides alone it was hardly better than predicting no change. Barriers for electrons failed the same check (1.6 eV off, no better than no change), and oxynitrides, the interface's own dipole and the other properties are unchecked.", "properties": {"barrier for holes": {"bar": "missed, with an error in a change of 0.63 eV, where 0.5 was allowed and predicting no change gives 1.03", "least_change_taken_as_resolved": "0.65 eV"}}, "failed": {"barrier for electrons": "an error in a change of 1.63 eV, against a bar of 0.50 and 1.60 for predicting no change"}}, "known_limit": "Against 12 measured cases on GaN and SiC, ten of this method's conduction edges were within about 0.8 eV, as often high as low. MgO's was about 3 eV too low, and that of an oxide of Al and Ti 1.5 eV too high. So a change in the barrier for electrons between insulators was no better than predicting none.", "caveats": ["By our own rule, a cell is partly crystallised if its cations' strongest Bragg peak is over half a perfect crystal's. Glassy ones have 0.15 to 0.4 of it, and some lie between.", "The hybrid's gaps of these glasses can miss those of real films by about 2 eV either way. Silica's is 9.9 eV against a measured 8.9 (Afanas'ev and Stesmans, 2000), and MgO's barriers on GaN are 2.3 eV for holes and 0.1 for electrons, against a measured 1.2 and 2.8 (Supardan and colleagues, 2019)."], "quench_ps": 13.8, "partly_crystallised": false, "strongest_bragg_peak_of_the_cations": 0.317, "barriers_ev": {"electrons": -0.384, "holes": 2.046}, "r2scan_gap_at_one_k_point_ev": 1.187, "largest_force_left_ev_angstrom": 0.1, "structure_from_learned_potential": {"lattice_angstrom": [[9.228, 5.328, 0.0], [-9.228, 5.328, 0.0], [0.0, 0.0, 51.409]], "sites_fractional": [["Si", 0.0041, 0.5072, 0.5349], ["Si", 0.1711, 0.8396, 0.5342], ["Si", 0.9927, 0.9923, 0.5327], ["Si", 0.1689, 0.3445, 0.5334], ["Si", 0.3381, 0.6679, 0.5335], ["Si", 0.3256, 0.1716, 0.5351], ["Si", 0.4991, 0.5015, 0.535], ["Si", 0.6666, 0.8339, 0.5249], ["Si", 0.5029, 0.0022, 0.5334], ["Si", 0.6644, 0.3311, 0.5359], ["Si", 0.8342, 0.6658, 0.535], ["Si", 0.8358, 0.1688, 0.5342], ["C", 0.1714, 0.6717, 0.5216], ["C", 0.3361, 0.0066, 0.5218], ["C", 0.1595, 0.1674, 0.5217], ["C", 0.3374, 0.5032, 0.5203], ["C", 0.5004, 0.8356, 0.5198], ["C", 0.4989, 0.3344, 0.5225], ["C", 0.6677, 0.6664, 0.5213], ["C", 0.8328, 0.0022, 0.5199], ["C", 0.6689, 0.1686, 0.5217], ["C", 0.8316, 0.499, 0.5223], ["C", 0.0002, 0.8307, 0.521], ["C", 0.9992, 0.3373, 0.5213], ["Si", 0.1669, 0.6671, 0.4848], ["Si", 0.3338, 0.0018, 0.4848], ["Si", 0.1658, 0.1669, 0.4847], ["Si", 0.3336, 0.4999, 0.4842], ["Si", 0.499, 0.8336, 0.4831], ["Si", 0.4995, 0.333, 0.4852], ["Si", 0.6667, 0.6653, 0.4837], ["Si", 0.8341, 0.0016, 0.4831], ["Si", 0.6673, 0.1681, 0.4847], ["Si", 0.8331, 0.4995, 0.4851], ["Si", 0.0005, 0.8323, 0.4844], ["Si", 0.9996, 0.3345, 0.4847], ["C", 0.1667, 0.5, 0.4719], ["C", 0.3333, 0.8333, 0.4719], ["C", 0.1667, 1.0, 0.4719], ["C", 0.3333, 0.3333, 0.4719], ["C", 0.5, 0.6667, 0.4719], ["C", 0.5, 0.1667, 0.4719], ["C", 0.6667, 0.5, 0.4719], ["C", 0.8333, 0.8333, 0.4719], ["C", 0.6667, 1.0, 0.4719], ["C", 0.8333, 0.3333, 0.4719], ["C", 0.0, 0.6667, 0.4719], ["C", 0.0, 0.1667, 0.4719], ["Si", 0.1667, 0.5, 0.4351], ["Si", 0.3333, 0.8333, 0.4351], ["Si", 0.1667, 1.0, 0.4351], ["Si", 0.3333, 0.3333, 0.4351], ["Si", 0.5, 0.6667, 0.4351], ["Si", 0.5, 0.1667, 0.4351], ["Si", 0.6667, 0.5, 0.4351], ["Si", 0.8333, 0.8333, 0.4351], ["Si", 0.6667, 1.0, 0.4351], ["Si", 0.8333, 0.3333, 0.4351], ["Si", 0.0, 0.6667, 0.4351], ["Si", 0.0, 0.1667, 0.4351], ["C", 0.1667, 0.6667, 0.4228], ["C", 0.3333, 0.0, 0.4228], ["C", 0.1667, 0.1667, 0.4228], ["C", 0.3333, 0.5, 0.4228], ["C", 0.5, 0.8333, 0.4228], ["C", 0.5, 0.3333, 0.4228], ["C", 0.6667, 0.6667, 0.4228], ["C", 0.8333, 0.0, 0.4228], ["C", 0.6667, 0.1667, 0.4228], ["C", 0.8333, 0.5, 0.4228], ["C", 0.0, 0.8333, 0.4228], ["C", 0.0, 0.3333, 0.4228], ["Si", 0.1667, 0.6667, 0.3861], ["Si", 0.3333, 0.0, 0.3861], ["Si", 0.1667, 0.1667, 0.3861], ["Si", 0.3333, 0.5, 0.3861], ["Si", 0.5, 0.8333, 0.3861], ["Si", 0.5, 0.3333, 0.3861], ["Si", 0.6667, 0.6667, 0.3861], ["Si", 0.8333, 0.0, 0.3861], ["Si", 0.6667, 0.1667, 0.3861], ["Si", 0.8333, 0.5, 0.3861], ["Si", 0.0, 0.8333, 0.3861], ["Si", 0.0, 0.3333, 0.3861], ["C", 1.0, 0.5, 0.374], ["C", 0.1667, 0.8333, 0.374], ["C", 0.0, 0.0, 0.374], ["C", 0.1667, 0.3333, 0.374], ["C", 0.3333, 0.6667, 0.374], ["C", 0.3333, 0.1667, 0.374], ["C", 0.5, 0.5, 0.374], ["C", 0.6667, 0.8333, 0.374], ["C", 0.5, 1.0, 0.374], ["C", 0.6667, 0.3333, 0.374], ["C", 0.8333, 0.6667, 0.374], ["C", 0.8333, 0.1667, 0.374], ["Si", 1.0, 0.5, 0.3372], ["Si", 0.1667, 0.8333, 0.3372], ["Si", 0.0, 0.0, 0.3372], ["Si", 0.1667, 0.3333, 0.3372], ["Si", 0.3333, 0.6667, 0.3372], ["Si", 0.3333, 0.1667, 0.3372], ["Si", 0.5, 0.5, 0.3372], ["Si", 0.6667, 0.8333, 0.3372], ["Si", 0.5, 1.0, 0.3372], ["Si", 0.6667, 0.3333, 0.3372], ["Si", 0.8333, 0.6667, 0.3372], ["Si", 0.8333, 0.1667, 0.3372], ["C", 0.1667, 0.6667, 0.3249], ["C", 0.3333, 0.0, 0.3249], ["C", 0.1667, 0.1667, 0.3249], ["C", 0.3333, 0.5, 0.3249], ["C", 0.5, 0.8333, 0.3249], ["C", 0.5, 0.3333, 0.3249], ["C", 0.6667, 0.6667, 0.3249], ["C", 0.8333, 0.0, 0.3249], ["C", 0.6667, 0.1667, 0.3249], ["C", 0.8333, 0.5, 0.3249], ["C", 0.0, 0.8333, 0.3249], ["C", 0.0, 0.3333, 0.3249], ["H", 0.1667, 0.6667, 0.3041], ["H", 0.3333, 0.0, 0.3041], ["H", 0.1667, 0.1667, 0.3041], ["H", 0.3333, 0.5, 0.3041], ["H", 0.5, 0.8333, 0.3041], ["H", 0.5, 0.3333, 0.3041], ["H", 0.6667, 0.6667, 0.3041], ["H", 0.8333, 0.0, 0.3041], ["H", 0.6667, 0.1667, 0.3041], ["H", 0.8333, 0.5, 0.3041], ["H", 0.0, 0.8333, 0.3041], ["H", 0.0, 0.3333, 0.3041], ["Si", 0.0011, 0.5011, 0.9995], ["Si", 0.163, 0.8341, 0.009], ["Si", 0.9993, 0.9998, 0.9981], ["Si", 0.1731, 0.3422, 0.9987], ["Si", 0.3376, 0.6725, 0.999], ["Si", 0.333, 0.1709, 0.0067], ["Si", 0.5046, 0.5055, 0.9975], ["Si", 0.6662, 0.8387, 0.9984], ["Si", 0.4951, 0.999, 0.9983], ["Si", 0.6729, 0.3331, 0.9982], ["Si", 0.8383, 0.6654, 0.9986], ["Si", 0.8358, 0.1689, 0.9991], ["C", 0.1673, 0.6684, 0.0125], ["C", 0.332, 0.0025, 0.0131], ["C", 0.1657, 0.1692, 0.0119], ["C", 0.3388, 0.5057, 0.0118], ["C", 0.4997, 0.8373, 0.0122], ["C", 0.5042, 0.3356, 0.0108], ["C", 0.6707, 0.6698, 0.0108], ["C", 0.8358, 0.0021, 0.0118], ["C", 0.6645, 0.1652, 0.0114], ["C", 0.8341, 0.4986, 0.0122], ["C", 0.998, 0.8353, 0.0131], ["C", 0.0038, 0.3371, 0.0119], ["Si", 0.1665, 0.6655, 0.0497], ["Si", 0.3343, 0.0007, 0.0505], ["Si", 0.1654, 0.1674, 0.0492], ["Si", 0.3351, 0.5019, 0.0483], ["Si", 0.5011, 0.8342, 0.0485], ["Si", 0.5018, 0.3349, 0.049], ["Si", 0.6669, 0.6674, 0.0478], ["Si", 0.8333, 0.0002, 0.0483], ["Si", 0.667, 0.1661, 0.0482], ["Si", 0.8329, 0.4988, 0.0486], ["Si", 0.9979, 0.8334, 0.0499], ["Si", 0.0003, 0.3339, 0.0484], ["C", 0.1667, 0.5, 0.0611], ["C", 0.3333, 0.8333, 0.0611], ["C", 0.1667, 1.0, 0.0611], ["C", 0.3333, 0.3333, 0.0611], ["C", 0.5, 0.6667, 0.0611], ["C", 0.5, 0.1667, 0.0611], ["C", 0.6667, 0.5, 0.0611], ["C", 0.8333, 0.8333, 0.0611], ["C", 0.6667, 1.0, 0.0611], ["C", 0.8333, 0.3333, 0.0611], ["C", 0.0, 0.6667, 0.0611], ["C", 0.0, 0.1667, 0.0611], ["Si", 0.1667, 0.5, 0.098], ["Si", 0.3333, 0.8333, 0.098], ["Si", 0.1667, 1.0, 0.098], ["Si", 0.3333, 0.3333, 0.098], ["Si", 0.5, 0.6667, 0.098], ["Si", 0.5, 0.1667, 0.098], ["Si", 0.6667, 0.5, 0.098], ["Si", 0.8333, 0.8333, 0.098], ["Si", 0.6667, 1.0, 0.098], ["Si", 0.8333, 0.3333, 0.098], ["Si", 0.0, 0.6667, 0.098], ["Si", 0.0, 0.1667, 0.098], ["C", 0.1667, 0.6667, 0.1102], ["C", 0.3333, 0.0, 0.1102], ["C", 0.1667, 0.1667, 0.1102], ["C", 0.3333, 0.5, 0.1102], ["C", 0.5, 0.8333, 0.1102], ["C", 0.5, 0.3333, 0.1102], ["C", 0.6667, 0.6667, 0.1102], ["C", 0.8333, 0.0, 0.1102], ["C", 0.6667, 0.1667, 0.1102], ["C", 0.8333, 0.5, 0.1102], ["C", 0.0, 0.8333, 0.1102], ["C", 0.0, 0.3333, 0.1102], ["Si", 0.1667, 0.6667, 0.1469], ["Si", 0.3333, 0.0, 0.1469], ["Si", 0.1667, 0.1667, 0.1469], ["Si", 0.3333, 0.5, 0.1469], ["Si", 0.5, 0.8333, 0.1469], ["Si", 0.5, 0.3333, 0.1469], ["Si", 0.6667, 0.6667, 0.1469], ["Si", 0.8333, 0.0, 0.1469], ["Si", 0.6667, 0.1667, 0.1469], ["Si", 0.8333, 0.5, 0.1469], ["Si", 0.0, 0.8333, 0.1469], ["Si", 0.0, 0.3333, 0.1469], ["C", 1.0, 0.5, 0.1591], ["C", 0.1667, 0.8333, 0.1591], ["C", 0.0, 0.0, 0.1591], ["C", 0.1667, 0.3333, 0.1591], ["C", 0.3333, 0.6667, 0.1591], ["C", 0.3333, 0.1667, 0.1591], ["C", 0.5, 0.5, 0.1591], ["C", 0.6667, 0.8333, 0.1591], ["C", 0.5, 1.0, 0.1591], ["C", 0.6667, 0.3333, 0.1591], ["C", 0.8333, 0.6667, 0.1591], ["C", 0.8333, 0.1667, 0.1591], ["Si", 1.0, 0.5, 0.1959], ["Si", 0.1667, 0.8333, 0.1959], ["Si", 0.0, 0.0, 0.1959], ["Si", 0.1667, 0.3333, 0.1959], ["Si", 0.3333, 0.6667, 0.1959], ["Si", 0.3333, 0.1667, 0.1959], ["Si", 0.5, 0.5, 0.1959], ["Si", 0.6667, 0.8333, 0.1959], ["Si", 0.5, 1.0, 0.1959], ["Si", 0.6667, 0.3333, 0.1959], ["Si", 0.8333, 0.6667, 0.1959], ["Si", 0.8333, 0.1667, 0.1959], ["C", 0.1667, 0.6667, 0.2082], ["C", 0.3333, 0.0, 0.2082], ["C", 0.1667, 0.1667, 0.2082], ["C", 0.3333, 0.5, 0.2082], ["C", 0.5, 0.8333, 0.2082], ["C", 0.5, 0.3333, 0.2082], ["C", 0.6667, 0.6667, 0.2082], ["C", 0.8333, 0.0, 0.2082], ["C", 0.6667, 0.1667, 0.2082], ["C", 0.8333, 0.5, 0.2082], ["C", 0.0, 0.8333, 0.2082], ["C", 0.0, 0.3333, 0.2082], ["H", 0.1667, 0.6667, 0.229], ["H", 0.3333, 0.0, 0.229], ["H", 0.1667, 0.1667, 0.229], ["H", 0.3333, 0.5, 0.229], ["H", 0.5, 0.8333, 0.229], ["H", 0.5, 0.3333, 0.229], ["H", 0.6667, 0.6667, 0.229], ["H", 0.8333, 0.0, 0.229], ["H", 0.6667, 0.1667, 0.229], ["H", 0.8333, 0.5, 0.229], ["H", 0.0, 0.8333, 0.229], ["H", 0.0, 0.3333, 0.229], ["O", 0.9957, 0.9305, 0.7944], ["Sr", 0.9917, 0.8301, 0.5948], ["Sr", 0.5724, 0.0999, 0.8573], ["Sr", 0.4894, 0.6809, 0.8745], ["Sr", 0.3544, 0.5103, 0.5987], ["O", 0.5108, 0.9894, 0.5646], ["O", 0.253, 0.4116, 0.7756], ["O", 0.8731, 0.673, 0.9684], ["Sr", 0.5197, 0.9483, 0.7761], ["O", 0.9202, 0.5626, 0.765], ["O", 0.1794, 0.3735, 0.5643], ["Sr", 0.023, 0.0417, 0.7057], ["Sr", 0.7764, 0.3182, 0.782], ["O", 0.0826, 0.6916, 0.8195], ["Sr", 0.4379, 0.9129, 0.6481], ["Ga", 0.2491, 0.8102, 0.8878], ["Sr", 0.6618, 0.4936, 0.5975], ["O", 0.8696, 0.5411, 0.6273], ["O", 0.905, 0.2032, 0.6744], ["Sr", 0.648, 0.0413, 0.9373], ["O", 0.2587, 0.2305, 0.6833], ["O", 0.269, 0.6763, 0.9057], ["O", 0.6851, 0.3391, 0.9662], ["O", 0.2204, 0.3185, 0.9057], ["O", 0.3321, 0.0055, 0.785], ["Sr", 0.1432, 0.444, 0.668], ["O", 0.6575, 0.3177, 0.5682], ["O", 0.3222, 0.6792, 0.9683], ["O", 0.5825, 0.1752, 0.9045], ["O", 0.2309, 0.9337, 0.6257], ["O", 0.3719, 0.7427, 0.8025], ["Sr", 0.1161, 0.8855, 0.7549], ["O", 0.4342, 0.3862, 0.6355], ["Sr", 0.2519, 0.3682, 0.7287], ["O", 0.978, 0.0262, 0.8589], ["O", 0.9569, 0.9638, 0.5635], ["O", 0.2404, 0.7229, 0.7329], ["O", 0.7767, 0.0996, 0.7925], ["Sr", 0.7866, 0.6333, 0.8806], ["Sr", 0.7534, 0.1431, 0.717], ["Sr", 0.5448, 0.3716, 0.9286], ["O", 0.9951, 0.2185, 0.7323], ["Sr", 0.2161, 0.7052, 0.5931], ["Ga", 0.2516, 0.7044, 0.8309], ["Ga", 0.8318, 0.0382, 0.8773], ["O", 0.7203, 0.1203, 0.6257], ["O", 0.9014, 0.3209, 0.9208], ["O", 0.2367, 0.7089, 0.6732], ["Sr", 0.1597, 0.5936, 0.7736], ["O", 0.8192, 0.9827, 0.9115], ["O", 0.6569, 0.9204, 0.8597], ["Sr", 0.779, 0.7763, 0.9393], ["Sr", 0.1934, 0.967, 0.8223], ["O", 0.5102, 0.5131, 0.5663], ["O", 0.063, 0.3131, 0.6257], ["Sr", 0.8703, 0.3413, 0.5954], ["O", 0.8412, 0.2204, 0.8717], ["O", 0.5336, 0.0182, 0.69], ["O", 0.3042, 0.1773, 0.5666], ["Sr", 0.1823, 0.7705, 0.9471], ["Sr", 0.0658, 0.1698, 0.5871], ["Sr", 0.0959, 0.4137, 0.8811], ["Ga", 0.858, 0.4202, 0.9456], ["Sr", 0.0308, 0.164, 0.7751], ["O", 0.1875, 0.3446, 0.968], ["O", 0.5898, 0.6032, 0.9087], ["O", 0.3655, 0.6808, 0.5643], ["O", 0.8604, 0.8044, 0.7345], ["O", 0.1662, 0.8934, 0.905], ["O", 0.2282, 0.1387, 0.7411], ["Sr", 0.6459, 0.9157, 0.5903], ["Sr", 0.4208, 0.0937, 0.591], ["O", 0.6161, 0.2448, 0.745], ["O", 0.8228, 0.6605, 0.5664], ["O", 0.0129, 0.5174, 0.9678], ["O", 0.6341, 0.8953, 0.7384], ["O", 0.6273, 0.3881, 0.8062], ["Sr", 0.4518, 0.7715, 0.7052], ["Sr", 0.8476, 0.6524, 0.801], ["O", 0.0075, 0.9917, 0.9673], ["O", 0.321, 0.8668, 0.8554], ["O", 0.0154, 0.5234, 0.5662], ["O", 0.717, 0.3952, 0.8644], ["Ga", 0.135, 0.709, 0.7034], ["O", 0.4391, 0.7524, 0.6168], ["Sr", 0.7793, 0.533, 0.7254], ["O", 0.511, 0.4986, 0.9665], ["Ga", 0.8922, 0.1405, 0.6406], ["O", 0.6573, 0.8487, 0.9675], ["O", 0.1785, 0.8567, 0.5659], ["O", 0.12, 0.8746, 0.6994], ["Ga", 0.7681, 0.3162, 0.8945], ["O", 0.5856, 0.3848, 0.6881], ["Sr", 0.0185, 0.1796, 0.9378], ["Sr", 0.2108, 0.1269, 0.8815], ["Sr", 0.3509, 0.5333, 0.9368], ["O", 0.946, 0.0033, 0.6296], ["Sr", 0.4342, 0.5572, 0.8079], ["Ga", 0.5743, 0.3873, 0.8408], ["O", 0.8041, 0.4957, 0.9171], ["O", 0.8383, 0.1788, 0.9681], ["O", 0.4018, 0.2144, 0.8468], ["O", 0.842, 0.1537, 0.5658], ["Ga", 0.4396, 0.4053, 0.6725], ["Sr", 0.7961, 0.9323, 0.8203], ["Sr", 0.4072, 0.1328, 0.7079], ["Sr", 0.7612, 0.3526, 0.6622], ["Ga", 0.7288, 0.8156, 0.7542], ["O", 0.3907, 0.5294, 0.6894], ["Sr", 0.2104, 0.1449, 0.641], ["Sr", 0.4246, 0.2434, 0.7737], ["O", 0.2684, 0.5614, 0.8475], ["Sr", 0.0345, 0.7441, 0.6554], ["O", 0.4552, 0.9935, 0.968], ["O", 0.9547, 0.5456, 0.6928], ["O", 0.6088, 0.5785, 0.8448], ["O", 0.6632, 0.7274, 0.785]]}, "structure_after_r2scan": {"lattice_angstrom": [[9.228, 5.328, 0.0], [-9.228, 5.328, 0.0], [0.0, 0.0, 51.409]], "sites_fractional": [["Si", 0.0024, 0.5047, 0.5347], ["Si", 0.17, 0.8373, 0.5337], ["Si", 0.9909, 0.9885, 0.5322], ["Si", 0.1672, 0.3419, 0.5331], ["Si", 0.3384, 0.6649, 0.5329], ["Si", 0.3254, 0.1687, 0.5349], ["Si", 0.4984, 0.4987, 0.5344], ["Si", 0.6661, 0.8319, 0.5241], ["Si", 0.5016, 0.9999, 0.5333], ["Si", 0.6638, 0.3285, 0.5354], ["Si", 0.8321, 0.6631, 0.5343], ["Si", 0.8345, 0.1657, 0.5336], ["C", 0.1707, 0.6693, 0.5216], ["C", 0.3353, 0.0044, 0.5217], ["C", 0.1588, 0.1651, 0.5219], ["C", 0.3361, 0.4999, 0.5201], ["C", 0.4999, 0.834, 0.5197], ["C", 0.4983, 0.3319, 0.5223], ["C", 0.6663, 0.6645, 0.5209], ["C", 0.8321, 0.9998, 0.5194], ["C", 0.6677, 0.166, 0.5216], ["C", 0.8307, 0.497, 0.5221], ["C", 0.9992, 0.8281, 0.5207], ["C", 0.9983, 0.3355, 0.5213], ["Si", 0.1669, 0.6666, 0.4848], ["Si", 0.3339, 0.0017, 0.4848], ["Si", 0.1656, 0.1664, 0.4848], ["Si", 0.3334, 0.4993, 0.4841], ["Si", 0.4991, 0.8336, 0.4829], ["Si", 0.4992, 0.3324, 0.4851], ["Si", 0.6665, 0.665, 0.4834], ["Si", 0.8338, 0.0012, 0.4828], ["Si", 0.667, 0.1676, 0.4847], ["Si", 0.8331, 0.499, 0.4851], ["Si", 0.0004, 0.8317, 0.4843], ["Si", 0.9992, 0.3342, 0.4846], ["C", 0.1667, 0.5, 0.4719], ["C", 0.3333, 0.8333, 0.4719], ["C", 0.1667, 1.0, 0.4719], ["C", 0.3333, 0.3333, 0.4719], ["C", 0.5, 0.6667, 0.4719], ["C", 0.5, 0.1667, 0.4719], ["C", 0.6667, 0.5, 0.4719], ["C", 0.8333, 0.8333, 0.4719], ["C", 0.6667, 1.0, 0.4719], ["C", 0.8333, 0.3333, 0.4719], ["C", 0.0, 0.6667, 0.4719], ["C", 0.0, 0.1667, 0.4719], ["Si", 0.1667, 0.5, 0.4351], ["Si", 0.3333, 0.8333, 0.4351], ["Si", 0.1667, 1.0, 0.4351], ["Si", 0.3333, 0.3333, 0.4351], ["Si", 0.5, 0.6667, 0.4351], ["Si", 0.5, 0.1667, 0.4351], ["Si", 0.6667, 0.5, 0.4351], ["Si", 0.8333, 0.8333, 0.4351], ["Si", 0.6667, 1.0, 0.4351], ["Si", 0.8333, 0.3333, 0.4351], ["Si", 0.0, 0.6667, 0.4351], ["Si", 0.0, 0.1667, 0.4351], ["C", 0.1667, 0.6667, 0.4228], ["C", 0.3333, 0.0, 0.4228], ["C", 0.1667, 0.1667, 0.4228], ["C", 0.3333, 0.5, 0.4228], ["C", 0.5, 0.8333, 0.4228], ["C", 0.5, 0.3333, 0.4228], ["C", 0.6667, 0.6667, 0.4228], ["C", 0.8333, 0.0, 0.4228], ["C", 0.6667, 0.1667, 0.4228], ["C", 0.8333, 0.5, 0.4228], ["C", 0.0, 0.8333, 0.4228], ["C", 0.0, 0.3333, 0.4228], ["Si", 0.1667, 0.6667, 0.3861], ["Si", 0.3333, 0.0, 0.3861], ["Si", 0.1667, 0.1667, 0.3861], ["Si", 0.3333, 0.5, 0.3861], ["Si", 0.5, 0.8333, 0.3861], ["Si", 0.5, 0.3333, 0.3861], ["Si", 0.6667, 0.6667, 0.3861], ["Si", 0.8333, 0.0, 0.3861], ["Si", 0.6667, 0.1667, 0.3861], ["Si", 0.8333, 0.5, 0.3861], ["Si", 0.0, 0.8333, 0.3861], ["Si", 0.0, 0.3333, 0.3861], ["C", 1.0, 0.5, 0.374], ["C", 0.1667, 0.8333, 0.374], ["C", 0.0, 0.0, 0.374], ["C", 0.1667, 0.3333, 0.374], ["C", 0.3333, 0.6667, 0.374], ["C", 0.3333, 0.1667, 0.374], ["C", 0.5, 0.5, 0.374], ["C", 0.6667, 0.8333, 0.374], ["C", 0.5, 1.0, 0.374], ["C", 0.6667, 0.3333, 0.374], ["C", 0.8333, 0.6667, 0.374], ["C", 0.8333, 0.1667, 0.374], ["Si", 1.0, 0.5, 0.3372], ["Si", 0.1667, 0.8333, 0.3372], ["Si", 0.0, 0.0, 0.3372], ["Si", 0.1667, 0.3333, 0.3372], ["Si", 0.3333, 0.6667, 0.3372], ["Si", 0.3333, 0.1667, 0.3372], ["Si", 0.5, 0.5, 0.3372], ["Si", 0.6667, 0.8333, 0.3372], ["Si", 0.5, 1.0, 0.3372], ["Si", 0.6667, 0.3333, 0.3372], ["Si", 0.8333, 0.6667, 0.3372], ["Si", 0.8333, 0.1667, 0.3372], ["C", 0.1667, 0.6667, 0.3249], ["C", 0.3333, 0.0, 0.3249], ["C", 0.1667, 0.1667, 0.3249], ["C", 0.3333, 0.5, 0.3249], ["C", 0.5, 0.8333, 0.3249], ["C", 0.5, 0.3333, 0.3249], ["C", 0.6667, 0.6667, 0.3249], ["C", 0.8333, 0.0, 0.3249], ["C", 0.6667, 0.1667, 0.3249], ["C", 0.8333, 0.5, 0.3249], ["C", 0.0, 0.8333, 0.3249], ["C", 0.0, 0.3333, 0.3249], ["H", 0.1667, 0.6667, 0.3041], ["H", 0.3333, 0.0, 0.3041], ["H", 0.1667, 0.1667, 0.3041], ["H", 0.3333, 0.5, 0.3041], ["H", 0.5, 0.8333, 0.3041], ["H", 0.5, 0.3333, 0.3041], ["H", 0.6667, 0.6667, 0.3041], ["H", 0.8333, 0.0, 0.3041], ["H", 0.6667, 0.1667, 0.3041], ["H", 0.8333, 0.5, 0.3041], ["H", 0.0, 0.8333, 0.3041], ["H", 0.0, 0.3333, 0.3041], ["Si", 0.996, 0.4934, 0.9993], ["Si", 0.1631, 0.8323, 0.0087], ["Si", 0.0018, 0.9958, 0.9989], ["Si", 0.1684, 0.3344, 0.9987], ["Si", 0.3347, 0.6692, 0.9974], ["Si", 0.3315, 0.1675, 0.0068], ["Si", 0.5027, 0.5016, 0.9974], ["Si", 0.6657, 0.8345, 0.9987], ["Si", 0.4959, 0.9987, 0.9986], ["Si", 0.6699, 0.3293, 0.9988], ["Si", 0.8412, 0.6639, 0.9988], ["Si", 0.8323, 0.1659, 0.9991], ["C", 0.1648, 0.6645, 0.0114], ["C", 0.3318, 1.0, 0.0134], ["C", 0.1651, 0.1662, 0.0124], ["C", 0.3358, 0.5021, 0.0108], ["C", 0.498, 0.8335, 0.0116], ["C", 0.5023, 0.333, 0.0109], ["C", 0.6706, 0.6665, 0.0105], ["C", 0.8355, 0.0001, 0.0112], ["C", 0.6643, 0.1632, 0.0119], ["C", 0.8325, 0.4957, 0.0122], ["C", 0.998, 0.832, 0.0139], ["C", 0.0009, 0.332, 0.0119], ["Si", 0.1659, 0.665, 0.0494], ["Si", 0.334, 0.0003, 0.0507], ["Si", 0.1655, 0.167, 0.0494], ["Si", 0.3347, 0.5015, 0.0478], ["Si", 0.5005, 0.8333, 0.0481], ["Si", 0.5011, 0.3344, 0.049], ["Si", 0.667, 0.6666, 0.0477], ["Si", 0.8335, 0.0001, 0.0481], ["Si", 0.667, 0.1657, 0.0484], ["Si", 0.8327, 0.4982, 0.0486], ["Si", 0.9981, 0.8328, 0.0501], ["Si", 0.9996, 0.3329, 0.0484], ["C", 0.1667, 0.5, 0.0611], ["C", 0.3333, 0.8333, 0.0611], ["C", 0.1667, 1.0, 0.0611], ["C", 0.3333, 0.3333, 0.0611], ["C", 0.5, 0.6667, 0.0611], ["C", 0.5, 0.1667, 0.0611], ["C", 0.6667, 0.5, 0.0611], ["C", 0.8333, 0.8333, 0.0611], ["C", 0.6667, 1.0, 0.0611], ["C", 0.8333, 0.3333, 0.0611], ["C", 0.0, 0.6667, 0.0611], ["C", 0.0, 0.1667, 0.0611], ["Si", 0.1667, 0.5, 0.098], ["Si", 0.3333, 0.8333, 0.098], ["Si", 0.1667, 1.0, 0.098], ["Si", 0.3333, 0.3333, 0.098], ["Si", 0.5, 0.6667, 0.098], ["Si", 0.5, 0.1667, 0.098], ["Si", 0.6667, 0.5, 0.098], ["Si", 0.8333, 0.8333, 0.098], ["Si", 0.6667, 1.0, 0.098], ["Si", 0.8333, 0.3333, 0.098], ["Si", 0.0, 0.6667, 0.098], ["Si", 0.0, 0.1667, 0.098], ["C", 0.1667, 0.6667, 0.1102], ["C", 0.3333, 0.0, 0.1102], ["C", 0.1667, 0.1667, 0.1102], ["C", 0.3333, 0.5, 0.1102], ["C", 0.5, 0.8333, 0.1102], ["C", 0.5, 0.3333, 0.1102], ["C", 0.6667, 0.6667, 0.1102], ["C", 0.8333, 0.0, 0.1102], ["C", 0.6667, 0.1667, 0.1102], ["C", 0.8333, 0.5, 0.1102], ["C", 0.0, 0.8333, 0.1102], ["C", 0.0, 0.3333, 0.1102], ["Si", 0.1667, 0.6667, 0.1469], ["Si", 0.3333, 0.0, 0.1469], ["Si", 0.1667, 0.1667, 0.1469], ["Si", 0.3333, 0.5, 0.1469], ["Si", 0.5, 0.8333, 0.1469], ["Si", 0.5, 0.3333, 0.1469], ["Si", 0.6667, 0.6667, 0.1469], ["Si", 0.8333, 0.0, 0.1469], ["Si", 0.6667, 0.1667, 0.1469], ["Si", 0.8333, 0.5, 0.1469], ["Si", 0.0, 0.8333, 0.1469], ["Si", 0.0, 0.3333, 0.1469], ["C", 1.0, 0.5, 0.1591], ["C", 0.1667, 0.8333, 0.1591], ["C", 0.0, 0.0, 0.1591], ["C", 0.1667, 0.3333, 0.1591], ["C", 0.3333, 0.6667, 0.1591], ["C", 0.3333, 0.1667, 0.1591], ["C", 0.5, 0.5, 0.1591], ["C", 0.6667, 0.8333, 0.1591], ["C", 0.5, 1.0, 0.1591], ["C", 0.6667, 0.3333, 0.1591], ["C", 0.8333, 0.6667, 0.1591], ["C", 0.8333, 0.1667, 0.1591], ["Si", 1.0, 0.5, 0.1959], ["Si", 0.1667, 0.8333, 0.1959], ["Si", 0.0, 0.0, 0.1959], ["Si", 0.1667, 0.3333, 0.1959], ["Si", 0.3333, 0.6667, 0.1959], ["Si", 0.3333, 0.1667, 0.1959], ["Si", 0.5, 0.5, 0.1959], ["Si", 0.6667, 0.8333, 0.1959], ["Si", 0.5, 1.0, 0.1959], ["Si", 0.6667, 0.3333, 0.1959], ["Si", 0.8333, 0.6667, 0.1959], ["Si", 0.8333, 0.1667, 0.1959], ["C", 0.1667, 0.6667, 0.2082], ["C", 0.3333, 0.0, 0.2082], ["C", 0.1667, 0.1667, 0.2082], ["C", 0.3333, 0.5, 0.2082], ["C", 0.5, 0.8333, 0.2082], ["C", 0.5, 0.3333, 0.2082], ["C", 0.6667, 0.6667, 0.2082], ["C", 0.8333, 0.0, 0.2082], ["C", 0.6667, 0.1667, 0.2082], ["C", 0.8333, 0.5, 0.2082], ["C", 0.0, 0.8333, 0.2082], ["C", 0.0, 0.3333, 0.2082], ["H", 0.1667, 0.6667, 0.229], ["H", 0.3333, 0.0, 0.229], ["H", 0.1667, 0.1667, 0.229], ["H", 0.3333, 0.5, 0.229], ["H", 0.5, 0.8333, 0.229], ["H", 0.5, 0.3333, 0.229], ["H", 0.6667, 0.6667, 0.229], ["H", 0.8333, 0.0, 0.229], ["H", 0.6667, 0.1667, 0.229], ["H", 0.8333, 0.5, 0.229], ["H", 0.0, 0.8333, 0.229], ["H", 0.0, 0.3333, 0.229], ["O", 0.0043, 0.8794, 0.7951], ["Sr", 0.9871, 0.8189, 0.5937], ["Sr", 0.5548, 0.0375, 0.8597], ["Sr", 0.4676, 0.6192, 0.8727], ["Sr", 0.3517, 0.4964, 0.5977], ["O", 0.5065, 0.9845, 0.5647], ["O", 0.2708, 0.3419, 0.7734], ["O", 0.8846, 0.6751, 0.9687], ["Sr", 0.5162, 0.8709, 0.7783], ["O", 0.9207, 0.5067, 0.7651], ["O", 0.175, 0.3688, 0.5643], ["Sr", 0.0254, 0.9825, 0.7071], ["Sr", 0.7622, 0.2619, 0.7816], ["O", 0.0616, 0.6356, 0.8233], ["Sr", 0.4329, 0.8827, 0.6478], ["Ga", 0.2204, 0.7308, 0.885], ["Sr", 0.6607, 0.4852, 0.5969], ["O", 0.8581, 0.508, 0.6271], ["O", 0.8905, 0.1482, 0.6735], ["Sr", 0.6291, 0.9994, 0.9378], ["O", 0.2585, 0.1751, 0.6827], ["O", 0.2421, 0.5958, 0.9011], ["O", 0.6781, 0.3294, 0.967], ["O", 0.218, 0.2594, 0.9077], ["O", 0.342, 0.9494, 0.7831], ["Sr", 0.1257, 0.3908, 0.6703], ["O", 0.6571, 0.3131, 0.5676], ["O", 0.3145, 0.6721, 0.9664], ["O", 0.5631, 0.1268, 0.9047], ["O", 0.2207, 0.9012, 0.6257], ["O", 0.3325, 0.6596, 0.7995], ["Sr", 0.1177, 0.82, 0.7552], ["O", 0.4243, 0.3332, 0.6335], ["Sr", 0.2629, 0.3131, 0.7263], ["O", 0.9835, 0.0168, 0.8616], ["O", 0.9518, 0.9563, 0.5629], ["O", 0.2347, 0.6439, 0.7304], ["O", 0.7872, 0.052, 0.7891], ["Sr", 0.7644, 0.5736, 0.8815], ["Sr", 0.757, 0.0955, 0.7165], ["Sr", 0.5224, 0.3238, 0.9304], ["O", 0.0069, 0.1784, 0.7306], ["Sr", 0.2197, 0.702, 0.5913], ["Ga", 0.2245, 0.6251, 0.8298], ["Ga", 0.8152, 0.9854, 0.879], ["O", 0.711, 0.1016, 0.6249], ["O", 0.8937, 0.2753, 0.9195], ["O", 0.2331, 0.6625, 0.6715], ["Sr", 0.1476, 0.5046, 0.769], ["O", 0.7987, 0.9303, 0.9129], ["O", 0.6531, 0.8606, 0.8587], ["Sr", 0.734, 0.7168, 0.9405], ["Sr", 0.2055, 0.9084, 0.8215], ["O", 0.51, 0.5081, 0.5658], ["O", 0.0492, 0.2847, 0.6263], ["Sr", 0.8713, 0.3317, 0.5947], ["O", 0.8137, 0.1599, 0.8724], ["O", 0.5327, 0.9705, 0.6901], ["O", 0.3048, 0.1723, 0.5665], ["Sr", 0.1283, 0.7267, 0.9466], ["Sr", 0.0652, 0.1612, 0.5861], ["Sr", 0.0794, 0.3263, 0.8782], ["Ga", 0.8434, 0.3569, 0.9471], ["Sr", 0.0387, 0.1055, 0.7729], ["O", 0.1699, 0.3224, 0.9679], ["O", 0.5667, 0.5494, 0.9081], ["O", 0.3702, 0.6762, 0.5636], ["O", 0.8614, 0.7567, 0.7372], ["O", 0.1351, 0.8173, 0.9004], ["O", 0.2212, 0.0725, 0.7399], ["Sr", 0.6435, 0.9013, 0.5881], ["Sr", 0.4245, 0.0944, 0.5917], ["O", 0.6204, 0.2186, 0.7422], ["O", 0.8171, 0.6546, 0.5658], ["O", 0.9978, 0.4913, 0.9673], ["O", 0.6314, 0.842, 0.7376], ["O", 0.6165, 0.3406, 0.805], ["Sr", 0.4526, 0.7204, 0.7031], ["Sr", 0.8442, 0.6015, 0.8013], ["O", 0.0208, 0.9827, 0.9686], ["O", 0.3169, 0.7929, 0.8542], ["O", 0.0118, 0.5201, 0.5661], ["O", 0.7058, 0.3411, 0.8637], ["Ga", 0.1289, 0.645, 0.7023], ["O", 0.4443, 0.7365, 0.6157], ["Sr", 0.7812, 0.4805, 0.725], ["O", 0.5095, 0.4935, 0.9661], ["Ga", 0.8782, 0.1062, 0.6387], ["O", 0.6584, 0.84, 0.9677], ["O", 0.1767, 0.8531, 0.5654], ["O", 0.0975, 0.7999, 0.7008], ["Ga", 0.7527, 0.269, 0.895], ["O", 0.5821, 0.3388, 0.6863], ["Sr", 0.0064, 0.1384, 0.938], ["Sr", 0.2089, 0.0712, 0.8822], ["Sr", 0.3264, 0.496, 0.9368], ["O", 0.9307, 0.9749, 0.6253], ["Sr", 0.4304, 0.499, 0.8076], ["Ga", 0.5634, 0.3271, 0.8403], ["O", 0.782, 0.4363, 0.9178], ["O", 0.8276, 0.1758, 0.9675], ["O", 0.395, 0.1466, 0.8451], ["O", 0.8409, 0.1472, 0.565], ["Ga", 0.4341, 0.3539, 0.6705], ["Sr", 0.8169, 0.9066, 0.8216], ["Sr", 0.4183, 0.0931, 0.7082], ["Sr", 0.755, 0.3089, 0.6604], ["Ga", 0.7292, 0.7731, 0.7557], ["O", 0.3841, 0.4768, 0.687], ["Sr", 0.1909, 0.1049, 0.6402], ["Sr", 0.4172, 0.1893, 0.7733], ["O", 0.2462, 0.4808, 0.8442], ["Sr", 0.0333, 0.6978, 0.6546], ["O", 0.4613, 0.0011, 0.9684], ["O", 0.9519, 0.4802, 0.6915], ["O", 0.5854, 0.5112, 0.8453], ["O", 0.6595, 0.6974, 0.7871]]}, "definitions": "The barrier for holes is the channel's valence edge less the insulator's, and that for electrons is the insulator's conduction edge less the channel's. By our own rule, the glass's valence edge passes over one filled level for every 20 anions, which in oxides usually puts it 0.2 to 0.7 eV under the highest, and with nitrogen can put it further. Its conduction edge passes over up to as many empty levels that are spread over fewer than ten atoms.", "run_times": ["r²SCAN and HSE06 on the channel's crystal (8 atoms): 8 s on 16 vCPUs (Intel Xeon).", "melt, quench and vibrations of the glass with PET-MAD, 6 runs (105 atoms): 893 to 1,102 s each on 4 vCPUs (Intel Xeon).", "r²SCAN relaxation of the glass in the DFT code, 6 runs (105 atoms): 218 to 1,026 s each on 16 vCPUs (AMD EPYC, Intel Xeon).", "levels of the glass in the DFT code, once with HSE06 and twice with dielectric-dependent PBE0, 6 runs (105 atoms): 421 to 1,107 s each on 16 vCPUs (AMD EPYC, Intel Xeon).", "melt and quench of the insulator on the channel with PET-MAD, 10 runs (285 atoms): 1,102 to 1,656 s each on 16 vCPUs (AMD EPYC).", "r²SCAN relaxation of the stack in the DFT code, 10 runs (381 atoms): 275 to 847 s each on 16 vCPUs (AMD EPYC, Intel Xeon)."]}